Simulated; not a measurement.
{"formula": "Y2ScAl", "space_group": "Imm2", "property": "magnetic ground state among collinear orders", "method": {"name": "r²SCAN", "program": "dft", "known_error": "On metals with no moment on V to Ni or in an f shell in our tests, it told rightly whether a magnet has a net moment or is an antiferromagnet in 4 of 7, gave moments to 7 of 18 that have no magnetic order, and made weak magnets' moments several times too large. Its competing phases and elements may have used any of our builds. Put on one zero, their energies agreed within 0.13 meV per atom in nine of ten, but about one magnetic run in fifty ended in another state."}, "structure": {"cell": {"a": 3.672, "b": 5.179, "c": 11.068}, "sites": [["Y", "2a", 0, 0, 0], ["Y", "2b", 0, 0.5, 0.2159], ["Sc", "2a", 0, 0, 0.4331], ["Al", "2b", 0, 0.5, 0.7292]], "relaxed_in": "r²SCAN", "starting_structure": "a calculated one from the Alexandria database"}, "values": {"magnetic_order": "none", "kind_of_order_is_decided_in_this_method": true, "net_moment_μB_per_formula_unit": 0.0}, "ground_state": {"method": "r²SCAN", "program": "dft", "energy_above_hull_meV_per_atom": 41}, "notes_on_the_results": {"notes": ["No lower state came from starting with parallel or opposed spins."]}}